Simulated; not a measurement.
{"formula": "La3Ag2Sn", "space_group": "Cmmm", "property": "magnetic moments under pressure", "method": {"name": "r²SCAN, from cells of slightly less and more volume with the shape and atoms relaxed, at 0 K", "program": "dft", "known_error": "In our tests of r²SCAN on three strongly magnetic metals, the net moment's fall with pressure was within 12% of the measured one in two of them, but three times too small in YFe₂, and in 29 crystals whose d ln m/d ln V was 1 or more, another meta-GGA found no magnetic order in half, and typically differed by a factor of two in the rest."}, "notes": ["The values leave out spin–orbit coupling."], "caution": "Some of these results are doubtful; see the notes after them.", "values": {"log_moment_slope_with_log_volume": 0.82, "hydrostatic_bulk_modulus_GPa": 49.5}, "structure": {"cell": {"a": 5.294, "b": 15.944, "c": 4.119}, "sites": [["La", "2a", 0, 0, 0], ["La", "4i", 0, 0.333, 0], ["Ag", "4j", 0, 0.1713, 0.5], ["Sn", "2c", 0.5, 0, 0.5]], "relaxed_in": "r²SCAN", "starting_structure": "a calculated one from the Alexandria database"}, "ground_state": {"method": "r²SCAN", "program": "dft", "energy_above_hull_meV_per_atom": 72, "magnetic_order": "ferromagnetic", "kind_of_order_is_decided_in_this_method": false}, "notes_on_the_results": {"notes": ["With 2% less and more volume (steps of 0.02 in ln V), and the shape and atoms relaxed, in the same magnetic order, the pressure changes by +1.03 and −0.96 GPa, which is a bulk modulus of 49.5 GPa. Each 1% of volume changes a by 0.36%, b by 0.54% and c by 0.10%.", "The integral of the spin density's size, which is 0.14 μB per atom, changes by −1.84% when squeezed and by +1.44% when stretched, so d ln m/d ln V is 0.82. The net moment changes by −0.011 and +0.008 μB per formula unit.", "Its elastic constants didn't settle whether the structure is mechanically stable, and these results are for it with its symmetry kept.", "The remaining notes are on the crystal's structure and ground state.", "The magnetic order is undecided, since the lowest states are too close to rank with confidence. DFT often gives a metal weak moments that the real one lacks, so this one's may not be real."]}, "run_times": {"this_property": ["r²SCAN relaxation in a fixed cell, 8 runs (6 atoms, 480 k-points, spin-polarised): from 16 s (1 step) to 1.9 min (3 steps) on 16 vCPUs, summing to 4.9 min."]}}